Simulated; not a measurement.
{"material": "amorphous SiO₂/largely crystalline HfO₂ with an oxide layer of 75% Sc and 25% Bi", "family": "dipole layers between amorphous silica and largely crystalline hafnia", "design": {"dopant": "Bi", "codopant": "Sc", "share": 75}, "added_cations_1e14_per_cm2": {"Bi": 1.81, "Sc": 5.44}, "method": "Learned potentials made this structure. NEP89 quenched the two films, and PET-MAD relaxed them, and then, with every mass set to 25 u, melted the middle of the stack at 5000 K, held it at 3200 K for 4.5 ps, cooled it to 1400 K in 9 ps and then to 100 K, and relaxed it. r²SCAN at 500 eV (PAW, Γ point, dipole correction) then relaxed it for up to 12 steps, towards 0.12 eV/Å. Atoms tagged 0 stayed where the potentials put them, and those tagged 2 moved as one body. The undoped stacks' and crystalline oxides' values were calculated beforehand in the DFT code, with the same PAW files. A threshold shift is the vacuum step of a blank, which is the same stack with a layer of HfO₂, less this stack's.", "check_against_measurements": "This method missed its check: for six elements, differences between mean shifts were 0.32 V off, where 0.25 was allowed and predicting no change gives 0.44. That supports a large change's direction, and not its size. The other quantities are unchecked. No measured shift was compared for Bi. Measured with Sc alone, in other stacks: −0.05 V for a whole film of its oxide, with fixed charge taken out (Adachi et al., ECS Transactions 11(4), 157, 2007).", "limits": "There is no silicon channel, gate metal or fixed charge, and the layer was put at the interface by hand. The potentials have no explicit long-range electrostatics. PET-MAD's energies favour large dipoles more than r²SCAN's do, so it probably exaggerates differences between layers. The slab's free faces can set its gap. The melt's height is fixed by an assumed volume for each oxide, which the added thickness mostly repeats.", "note": "This is one small glass. Its step scatters from glass to glass by 0.6 to 1.2 V, depending on the layer, so only the mean of many is a prediction. A state's shares are as the DFT code divides it among the atoms, and another division would give other shares.", "zero_of_the_shifts": "The blank only adds HfO₂ to HfO₂, which should shift nothing, yet its vacuum step lies 0.26 ± 0.05 V from that of the stack with no layer, for an unknown cause. So the zero of these shifts is unsure by about that much, and those from the blank were mostly more negative than the measured ones.", "threshold_shift_of_all_cells_V": {"mean": -0.292, "standard_error": 0.066, "cells": 126, "mean_from_the_stack_with_no_layer": -0.022}, "r2SCAN": {"vacuum_step_hafnia_less_silica_eV": -1.624, "slab_gap_eV": 3.636, "highest_filled_state_shares": {"O": 0.94, "Si": 0.0, "Hf": 0.02, "Sc": 0.02, "Bi": 0.01}, "lowest_empty_state_shares": {"O": 0.45, "Si": 0.01, "Hf": 0.09, "Sc": 0.04, "Bi": 0.41}, "threshold_shift_V": -0.234, "largest_force_left_eV_per_angstrom": 0.06, "dopants": {"Bi": {"effective_coordination_number": 3.88, "oxygen_bond_angstrom": 2.231, "share_of_its_oxygens_on_Si": 0.5, "share_of_its_oxygens_on_Hf": 0.33}, "Sc": {"effective_coordination_number": 4.77, "oxygen_bond_angstrom": 2.061, "share_of_its_oxygens_on_Si": 0.33, "share_of_its_oxygens_on_Hf": 0.67}}, "Si_O_Si_bridges": 41, "oxygens_on_one_Si": 14, "O_O_bonds": 0}, "structure_from_the_learned_potentials": {"cell_angstrom": [10.5, 10.5, 29.0], "elements": "O O Si O Si O O O O O Si Si O O O O O O O Si O O Si O O O O O Si O O O O Si O Si O Si O O Si O O O Si O O O Si O Si Si Si Si Si O O O O O O O O O Si Si Si Si O Si O Si Hf O O O Hf Hf O O O O O O Hf Hf O O O O O O O O O O O O O O O Hf Hf O O Hf Hf O O Hf Hf O O O Hf O O Hf Hf Hf O Hf O O O O O Hf O O Hf Hf O Hf O O O O Hf Hf O O Hf Hf O Sc O O Sc O Sc Bi O O Sc O O O Sc O O Bi O Sc", "tags": "00010011011110000011101100110101000001010110010010111111110011111000000011221221212122212111122122222211211112222122112211212112221121111212111211111111111111111111", "positions_angstrom": [[3.497, 2.172, 6.289], [4.709, 10.22, 8.616], [0.591, 2.062, 8.651], [7.435, 2.582, 9.246], [2.102, 1.363, 6.299], [1.678, 7.81, 5.191], [0.007, 4.552, 12.276], [4.558, 4.946, 12.96], [9.574, 1.588, 8.307], [8.432, 0.596, 10.627], [7.04, 4.044, 9.756], [9.328, 5.455, 11.578], [5.782, 4.09, 10.788], [1.025, 2.388, 5.633], [9.637, 4.157, 6.382], [4.038, 8.484, 5.843], [7.383, 0.137, 8.258], [5.687, 0.768, 6.449], [7.022, 9.168, 11.86], [5.14, 5.376, 11.533], [10.014, 6.414, 10.472], [10.448, 8.305, 8.924], [4.688, 0.999, 9.655], [8.313, 4.552, 10.633], [1.365, 6.654, 7.571], [8.922, 6.267, 8.002], [7.824, 7.751, 9.828], [2.397, 7.932, 9.833], [2.509, 8.99, 5.949], [5.04, 8.243, 16.333], [2.26, 10.498, 5.424], [3.968, 5.996, 10.596], [4.19, 7.248, 8.22], [8.236, 1.189, 9.126], [9.948, 6.637, 5.656], [6.011, 10.142, 7.59], [7.526, 5.428, 5.962], [3.927, 7.397, 9.788], [5.747, 3.474, 6.364], [0.823, 1.712, 10.234], [4.978, 2.168, 6.903], [7.474, 6.964, 16.052], [3.438, 6.743, 14.587], [4.911, 2.234, 8.546], [9.001, 5.64, 6.51], [2.266, 9.696, 14.752], [5.216, 6.1, 6.324], [1.629, 1.094, 7.847], [4.0, 5.208, 14.466], [0.963, 3.523, 8.01], [6.625, 7.917, 10.932], [9.276, 7.209, 9.282], [1.927, 1.09, 11.33], [1.073, 9.498, 13.561], [6.659, 8.321, 16.5], [6.283, 6.529, 11.711], [4.847, 1.913, 16.053], [5.125, 4.734, 15.505], [6.573, 4.87, 8.416], [2.074, 9.091, 7.502], [1.58, 10.18, 12.093], [3.312, 1.053, 10.499], [7.46, 0.885, 13.086], [5.851, 0.85, 10.795], [7.153, 0.282, 11.638], [6.244, 4.941, 6.809], [4.938, 7.596, 6.851], [1.471, 7.997, 8.497], [6.199, 8.6, 7.124], [1.042, 6.544, 5.972], [1.518, 5.007, 5.689], [0.704, 3.779, 6.408], [8.121, 6.162, 17.941], [9.9, 2.524, 18.045], [6.362, 6.583, 21.994], [9.862, 4.06, 21.804], [6.353, 3.918, 19.618], [8.112, 5.468, 22.286], [8.107, 9.347, 23.74], [8.094, 2.702, 19.838], [6.362, 4.059, 21.802], [1.029, 5.275, 20.138], [2.861, 6.582, 21.996], [6.912, 8.079, 18.162], [4.611, 5.469, 22.286], [1.11, 0.22, 22.272], [8.115, 6.908, 23.806], [4.363, 2.79, 19.366], [9.861, 1.34, 21.986], [2.089, 2.453, 17.102], [2.934, 7.942, 17.936], [6.265, 0.189, 18.166], [6.208, 5.476, 18.333], [4.609, 9.348, 23.744], [4.611, 6.907, 23.809], [9.974, 5.296, 15.138], [6.358, 9.311, 21.79], [4.61, 4.094, 23.755], [9.862, 6.585, 21.984], [4.609, 1.652, 23.801], [9.862, 9.314, 21.788], [6.362, 8.057, 23.376], [6.503, 3.226, 15.868], [4.594, 0.044, 20.144], [2.861, 9.309, 21.79], [4.664, 1.376, 17.95], [9.849, 3.861, 19.663], [1.161, 0.003, 20.116], [9.599, 7.562, 18.491], [1.11, 5.468, 22.285], [9.862, 8.056, 23.371], [1.112, 4.094, 23.757], [1.111, 1.652, 23.803], [7.568, 3.761, 14.267], [2.861, 8.057, 23.377], [2.86, 1.335, 21.984], [6.418, 2.716, 17.954], [3.026, 8.209, 15.88], [9.861, 2.801, 23.384], [6.361, 2.801, 23.382], [4.556, 5.201, 20.207], [1.084, 1.29, 18.397], [8.11, 4.094, 23.758], [8.171, 5.258, 19.97], [2.859, 4.058, 21.801], [7.927, 4.52, 16.712], [4.663, 8.028, 19.82], [4.609, 0.219, 22.27], [1.106, 6.907, 23.806], [6.361, 1.335, 21.988], [9.988, 9.198, 19.623], [2.8, 4.039, 19.72], [8.111, 1.652, 23.804], [2.938, 9.22, 19.618], [1.333, 7.058, 16.249], [2.912, 0.161, 18.116], [1.228, 8.022, 19.756], [1.11, 9.347, 23.743], [1.087, 6.601, 18.289], [8.111, 0.222, 22.271], [8.135, 10.162, 20.065], [1.78, 2.202, 12.512], [6.233, 9.361, 19.674], [2.861, 2.801, 23.38], [0.286, 2.624, 14.839], [4.51, 6.511, 18.554], [7.368, 9.543, 15.78], [2.801, 5.371, 18.229], [8.116, 1.347, 18.238], [10.231, 10.306, 14.016], [8.114, 5.634, 14.54], [10.146, 2.548, 12.808], [8.632, 6.262, 12.766], [0.91, 7.889, 13.483], [9.694, 3.601, 16.282], [1.205, 2.726, 19.808], [10.074, 5.1, 17.977], [9.994, 10.499, 18.108], [8.408, 0.302, 14.743], [8.17, 1.812, 16.126], [2.554, 4.43, 14.645], [2.476, 2.266, 15.013], [5.152, 8.306, 10.34], [1.063, 6.152, 14.404]]}, "structure_after_r2SCAN": {"cell_angstrom": [10.5, 10.5, 29.0], "elements": "O O Si O Si O O O O O Si Si O O O O O O O Si O O Si O O O O O Si O O O O Si O Si O Si O O Si O O O Si O O O Si O Si Si Si Si Si O O O O O O O O O Si Si Si Si O Si O Si Hf O O O Hf Hf O O O O O O Hf Hf O O O O O O O O O O O O O O O Hf Hf O O Hf Hf O O Hf Hf O O O Hf O O Hf Hf Hf O Hf O O O O O Hf O O Hf Hf O Hf O O O O Hf Hf O O Hf Hf O Sc O O Sc O Sc Bi O O Sc O O O Sc O O Bi O Sc", "tags": "00010011011110000011101100110101000001010110010010111111110011111000000011221221212122212111122122222211211112222122112211212112221121111212111211111111111111111111", "positions_angstrom": [[3.497, 2.172, 6.289], [4.709, 10.22, 8.616], [0.591, 2.062, 8.651], [7.433, 2.574, 9.256], [2.102, 1.363, 6.299], [1.678, 7.81, 5.191], [0.036, 4.612, 12.262], [4.388, 4.833, 12.848], [9.574, 1.588, 8.307], [8.445, 0.566, 10.607], [7.058, 4.045, 9.742], [9.407, 5.47, 11.444], [5.82, 4.108, 10.785], [1.025, 2.388, 5.633], [9.637, 4.157, 6.382], [4.038, 8.484, 5.843], [7.383, 0.137, 8.258], [5.687, 0.768, 6.449], [7.035, 9.182, 11.889], [5.116, 5.352, 11.526], [10.167, 6.295, 10.299], [10.448, 8.305, 8.924], [4.686, 1.006, 9.635], [8.354, 4.539, 10.594], [1.365, 6.654, 7.571], [8.922, 6.267, 8.002], [7.873, 7.656, 9.924], [2.417, 7.946, 9.828], [2.509, 8.99, 5.949], [4.729, 8.224, 16.052], [2.26, 10.498, 5.424], [3.994, 5.992, 10.555], [4.19, 7.248, 8.22], [8.236, 1.189, 9.126], [9.948, 6.637, 5.656], [6.011, 10.142, 7.59], [7.526, 5.428, 5.962], [3.948, 7.408, 9.783], [5.747, 3.474, 6.364], [0.832, 1.856, 10.236], [4.978, 2.168, 6.903], [7.23, 7.214, 15.621], [3.192, 6.848, 14.13], [4.911, 2.234, 8.546], [9.001, 5.64, 6.51], [2.058, 9.895, 14.458], [5.216, 6.1, 6.324], [1.629, 1.094, 7.847], [3.737, 5.325, 14.254], [0.963, 3.523, 8.01], [6.66, 7.882, 11.005], [9.311, 7.188, 9.267], [1.927, 1.173, 11.273], [0.876, 9.642, 13.296], [6.338, 8.498, 16.103], [6.231, 6.532, 11.874], [4.534, 2.157, 15.687], [4.819, 4.999, 15.384], [6.573, 4.87, 8.416], [2.074, 9.091, 7.502], [1.446, 10.242, 11.847], [3.324, 1.126, 10.487], [7.397, 1.05, 12.971], [5.846, 0.828, 10.758], [7.145, 0.29, 11.595], [6.244, 4.941, 6.809], [4.938, 7.596, 6.851], [1.471, 7.997, 8.497], [6.199, 8.6, 7.124], [1.042, 6.544, 5.972], [1.518, 5.007, 5.689], [0.704, 3.779, 6.408], [7.871, 6.427, 17.518], [9.676, 2.781, 17.666], [6.079, 6.926, 21.507], [9.579, 4.403, 21.317], [6.042, 4.258, 19.192], [7.828, 5.81, 21.799], [7.824, 9.69, 23.253], [7.811, 3.039, 19.4], [6.078, 4.401, 21.315], [0.778, 5.579, 19.64], [2.578, 6.925, 21.508], [6.703, 8.372, 17.744], [4.328, 5.811, 21.799], [0.827, 0.563, 21.785], [7.831, 7.251, 23.319], [4.212, 3.082, 19.19], [9.577, 1.682, 21.499], [2.274, 2.894, 17.272], [2.558, 8.211, 17.484], [5.962, 0.493, 17.717], [5.959, 5.813, 17.923], [4.326, 9.69, 23.256], [4.328, 7.25, 23.322], [9.638, 5.471, 14.799], [6.075, 9.654, 21.303], [4.326, 4.437, 23.268], [9.578, 6.928, 21.497], [4.326, 1.995, 23.313], [9.578, 9.657, 21.301], [6.079, 8.4, 22.889], [6.197, 3.452, 15.49], [4.294, 0.374, 19.637], [2.578, 9.651, 21.302], [4.327, 1.714, 17.706], [9.584, 4.159, 19.241], [0.859, 0.313, 19.661], [9.344, 7.847, 18.017], [0.827, 5.811, 21.798], [9.578, 8.398, 22.884], [0.829, 4.437, 23.27], [0.827, 1.994, 23.316], [7.178, 4.04, 13.863], [2.578, 8.4, 22.89], [2.577, 1.678, 21.497], [6.074, 3.005, 17.566], [2.701, 8.289, 15.44], [9.578, 3.144, 22.897], [6.078, 3.143, 22.895], [4.242, 5.54, 19.71], [0.834, 1.596, 18.078], [7.826, 4.436, 23.271], [7.92, 5.601, 19.537], [2.576, 4.401, 21.314], [7.598, 4.755, 16.327], [4.374, 8.355, 19.288], [4.326, 0.562, 21.783], [0.823, 7.25, 23.319], [6.077, 1.678, 21.501], [9.698, 9.489, 19.127], [2.533, 4.264, 19.164], [7.827, 1.995, 23.317], [2.645, 9.488, 19.139], [1.062, 7.147, 15.807], [2.594, 0.42, 17.657], [0.929, 8.335, 19.332], [0.826, 9.689, 23.255], [0.81, 6.867, 17.877], [7.828, 0.564, 21.784], [7.861, 10.519, 19.565], [1.784, 2.207, 12.529], [5.952, 9.664, 19.187], [2.578, 3.144, 22.893], [0.063, 2.726, 14.74], [4.231, 6.807, 18.018], [6.92, 9.772, 15.365], [2.54, 5.665, 17.74], [7.793, 1.644, 17.894], [10.057, 10.499, 13.725], [7.8, 5.868, 14.124], [10.107, 2.546, 12.69], [8.752, 6.47, 12.495], [0.712, 8.049, 13.22], [9.353, 3.852, 15.944], [0.878, 3.013, 19.512], [9.786, 5.358, 17.54], [9.772, 10.759, 17.607], [8.257, 0.448, 14.627], [7.873, 2.069, 15.801], [2.315, 4.519, 14.457], [2.346, 2.428, 14.954], [5.215, 8.262, 10.34], [0.722, 6.214, 13.961]]}, "run_times": ["melt and quench of 2 cells with the learned potential PET-MAD, 64 runs (164 atoms): 3,296 to 5,388 s each on 4 vCPUs (AMD EPYC).", "r²SCAN relaxation, 126 runs (164 atoms): 92 to 1,962 s each on 16 vCPUs (AMD EPYC, Intel Xeon).", "HSE06 single point, 4 runs (164 atoms): 405 to 858 s each on 16 vCPUs (AMD EPYC, Intel Xeon)."]}